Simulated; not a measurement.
{"formula": "MgMnSc4S8", "space_group": "R3m", "property": "lattice thermal conductivity", "of": {"temperature_K": 600}, "method": {"name": "the phonons' Boltzmann equation with three-phonon, four-phonon and isotope scattering but none by spins, and wave-like tunnelling between branches, on forces from r²SCAN", "program": "The DFT code, phono3py 4.13 and FourPhonon 1.3, with our own scripts for the force constants", "known_error": "In our test of r²SCAN near 300 K on 7 crystals with such strongly damped phonons, it was typically a factor of 1.4 from the measured value, and mostly too low. None of those was a metal or a magnet, or held hydrogen."}, "notes": ["The crystal is taken as perfectly ordered, and any mixing of its elements on one kind of site, as in a solid solution, would usually lower the conductivity, and greatly if their masses differ widely.", "The conductivity is a mean over directions, for the perfect lattice as it is at 0 K, whether or not that survives to this temperature.", "The force constants were fitted to the forces in 50 randomly displaced supercells, with Born charges found by perturbation theory with PBEsol+U, on the crystal as relaxed in that, with a U of 3.9 eV on Mn.", "The forces are those of the antiferromagnetic state that was calculated, at 0 K. Heat that the spins carry is left out, and so is their scattering of phonons. That scattering would lower the lattice's part, above all where the spins are disordered. In our test at 300 K, MnF₂, MnO and MnTe, and NiO and Fe₂O₃ with a U, came out at 0.7 to 1.4 times their measured conductivities, but Cr₂O₃ at 3.4 times.", "The strongest bonds set the cubic forces' share, which says little of a loosely held atom.", "The carriers' medians are weighted by the heat that each mode carries, and that of the free path needn't be the product of the other two. These medians follow whichever modes still carry the heat, so more scattering can raise them.", "Branches are counted from the lowest at each wavevector.", "The phonons' mesh has 729 wavevectors, and a listed mode's share of the heat is that of all its equivalent wavevectors together. The modes nearest Γ also stand for the longer waves that the mesh misses, so their shares, and those of the lowest frequencies, depend on the mesh.", "Tunnelling between branches is in the conductivity, and is left out of the shares of the heat and of the medians.", "An element's sites are numbered in the order in which the structure lists them.", "The heat capacity and the diffusivity too are the vibrations' alone.", "Wavevectors q are in the reciprocal axes of the conventional cell.", "The remaining notes are on the crystal's structure and ground state.", "r²SCAN can choose the wrong magnetic order, or give one to a crystal that really has none."], "caution": "Some of these results are doubtful; see the notes after them.", "structure": {"cell": {"a": 7.564, "c": 18.379}, "sites": [["Mg", "3a", 0, 0, 0], ["Mn", "3a", 0, 0, 0.3745], ["Sc", "3a", 0, 0, 0.7572], ["Sc", "9b", 0.1634, 0.8366, 0.2125], ["S", "3a", 0, 0, 0.1345], ["S", "3a", 0, 0, 0.6219], ["S", "9b", 0.1552, 0.8448, 0.4637], ["S", "9b", 0.1767, 0.8233, 0.9579]], "relaxed_in": "r²SCAN", "starting_structure": "a calculated one from the Alexandria database"}, "values": {"conductivity_W_per_m_K": 2.4, "conductivity_by_axis_W_per_m_K": {"a": 2.5, "b": 2.5, "c": 2.1}, "isotopically_pure_conductivity_W_per_m_K": 2.4, "conductivity_in_100_nm_grains_W_per_m_K": 1.7, "conductivity_by_axis_within_one_100_nm_grain_W_per_m_K": {"a": 1.8, "b": 1.8, "c": 1.6}, "frequency_below_which_heat_is_carried_in_100_nm_grains_cm-1": {"50%": 53, "90%": 155}, "percent_of_heat_by_the_lowest_three_branches_in_100_nm_grains": 76, "lattice_thermal_diffusivity_mm2_per_s": 1.3, "isochoric_heat_capacity_MJ_per_m3_K": 1.86, "heat_carriers": {"median_free_path_nm": 32, "median_speed_km_per_s": 3.0, "median_lifetime_ps": 8.8, "percent_of_heat_capacity_that_carries_half_the_heat": 0.46}, "frequency_below_which_heat_is_carried_cm-1": {"50%": 46, "90%": 129}, "percent_of_heat_by_frequency_cm-1": {"0 to 20": 12, "20 to 40": 33, "40 to 60": 23, "60 to 80": 14, "80 to 100": 3, "100 to 120": 3, "120 to 140": 3, "140 to 160": 2, "160 to 180": 1, "180 to 200": 0, "over 200": 5}, "percent_of_heat_by_branch": {"1": 23, "2": 38, "3": 22, "4": 1, "5": 1, "6": 1, "7 to 42": 13}, "modes_that_carry_the_most_heat": [{"branch": 3, "at": "q = (1/9, 0, 0)", "equivalent_wavevectors": 6, "frequency_cm-1": 37, "speed_km_per_s": 6.4, "lifetime_ps": 21, "percent_of_heat": 8.6}, {"branch": 2, "at": "q = (1/9, 0, 0)", "equivalent_wavevectors": 6, "frequency_cm-1": 18, "speed_km_per_s": 3.3, "lifetime_ps": 63, "percent_of_heat": 6.5}, {"branch": 2, "at": "q = (1/9, 0, 1/3)", "equivalent_wavevectors": 6, "frequency_cm-1": 28, "speed_km_per_s": 3.4, "lifetime_ps": 31, "percent_of_heat": 3.3}, {"branch": 1, "at": "q = (0, 1/9, 1/3)", "equivalent_wavevectors": 6, "frequency_cm-1": 27, "speed_km_per_s": 3.3, "lifetime_ps": 31, "percent_of_heat": 3.2}, {"branch": 2, "at": "q = (0, 1/9, 1/3)", "equivalent_wavevectors": 6, "frequency_cm-1": 28, "speed_km_per_s": 3.2, "lifetime_ps": 31, "percent_of_heat": 3.1}, {"branch": 3, "at": "q = (1/9, 0, 1/3)", "equivalent_wavevectors": 6, "frequency_cm-1": 51, "speed_km_per_s": 6.0, "lifetime_ps": 8.9, "percent_of_heat": 2.9}, {"branch": 1, "at": "q = (1/9, 0, 0)", "equivalent_wavevectors": 6, "frequency_cm-1": 14, "speed_km_per_s": 2.7, "lifetime_ps": 36, "percent_of_heat": 2.6}, {"branch": 3, "at": "q = (0, 0, 1/3)", "equivalent_wavevectors": 2, "frequency_cm-1": 38, "speed_km_per_s": 6.2, "lifetime_ps": 16, "percent_of_heat": 2.5}], "heat_capacity_weighted_anharmonic_linewidth_percent_of_frequency": 4.1, "cubic_forces_at_classical_thermal_displacements_percent_of_harmonic": 28, "four_phonon_percent_of_heat_carrying_phonons_scattering": 12, "tunnelling_percent_of_conductivity": 18}, "ground_state": {"method": "r²SCAN", "program": "dft", "energy_above_hull_meV_per_atom": 72, "magnetic_order": "antiferromagnetic"}, "notes_on_the_results": {"notes": ["The conductivity would be 11% higher without four-phonon scattering, and unchanged in the relaxation-time approximation.", "Our own correction for the longest sound waves, which phono3py's mesh samples poorly, gives 13% of the conductivity.", "The grains' walls are taken to scatter every phonon. The conductivity in grains includes 0.42 W/(m K) of tunnelling, which was calculated again with the walls' scattering added to the modes' widths. The values by axis within one grain include tunnelling.", "Tunnelling isn't calculated again for the mean values without four-phonon scattering and with one isotope of each element, but is held at 0.42 W/(m K).", "By the fitted force constants, the lowest optical mode at Γ is 86 cm⁻¹, with 45% of its kinetic energy on Mn, 28% on S (11% on S4) and 27% on Sc (27% on Sc2); and the lowest mode of the waves that double the cell, at q = (0, 0, 3/2), is 54 cm⁻¹, moving the atoms mostly perpendicular to c, with 52% of its kinetic energy on S (17% on S4 and 17% on S3) and 45% on Sc (41% on Sc2). A mode can be low because its atoms are heavy, so these shares needn't show which atom is held most loosely.", "At 600 K its phonons are strongly damped. Heat then also shifts their frequencies, which is left out, and can change the value by a third or more.", "A separate calculation of its harmonic spectrum, by frozen waves, found no imaginary mode at its own wavevectors.", "The remaining notes are on the crystal's structure and ground state.", "Without a U, the gap in r²SCAN of a compound with moments on an open d shell can be several times too narrow."]}, "run_times": {"this_property": ["Drawing of randomly displaced supercells: 2 s on 4 vCPUs (Intel Xeon).", "r²SCAN single point, 54 runs (spin-polarised): from 32 s (84 atoms, 6 k-points) to 2.4 min (140 atoms, 2×2×2 k-mesh) on 16 vCPUs, summing to 62 min.", "PBEsol+U single point (28 atoms, 25 k-points, spin-polarised): 18 s on 4 vCPUs (AMD EPYC).", "PBEsol+U single point (28 atoms, 64 k-points, spin-polarised): 13 s on 16 vCPUs (AMD EPYC).", "PBEsol+U relaxation (28 atoms, 25 k-points, spin-polarised, 6 steps): 16 s on 16 vCPUs (AMD EPYC).", "PBEsol+U single point with band energies, 3 runs (28 atoms, 64 k-points, spin-polarised): from 20 s (bands at 11 k-points) to 29 s (bands at 27 k-points) on 16 vCPUs (AMD EPYC), summing to 75 s.", "PBEsol+U DFPT permittivity and Born charges with their ground state (28 atoms, 36 k-points, further k-points of its own for the field's response, spin-polarised): 85 s on 16 vCPUs (Intel Xeon).", "phono3py and FourPhonon, phonon Boltzmann transport with three-phonon scattering and randomly sampled four-phonon processes, after a fit of force constants to given forces (14 atoms, 729 three-phonon q-points): 5.7 min on 16 vCPUs (AMD EPYC).", "Together these used 19 vCPU-hours."]}}